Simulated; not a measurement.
{"formula": "CaAgScS3", "space_group": "P2_1/m", "property": "orbital make-up of the electronic states", "method": {"name": "r²SCAN, with Löwdin's projections of the states", "program": "our DFT code", "known_error": "In our tests on 61 crystals, our DFT code and VASP agreed within 0.05 eV on a centre and 1 point on a share nine times in ten, but another choice of orbitals often changes a share by 10 to 60% of itself, and typically moves a centre by 0.1 eV, or by 0.3 for an early metal's d and 0.7 for a metal's p."}, "notes": ["Our DFT code projects the states on free atoms' orbitals, made orthogonal by Löwdin's method, and our own script averages over energy, so counts and shares are approximate.", "A shell's centre is the mean energy of the middle 80% of its filled states, over all its element's atoms, and its marks are the means around their 10% and 90% points. Its count includes its share of the bonds, so a formally empty shell has one too.", "Energies are from the valence-band top, and states are counted down to −12 eV, or −17 for Sc 3d and S 3p. A shell may have gaps between its marks, so its centre is a mean and needn't be a level. Weight in a distant band can pull a mark far out, and the centre too.", "The shares of the highest filled and the lowest empty state are means over any states that are degenerate with them. Those within 0.3 eV can differ, since a flatter band nearby can outweigh that state.", "The rest of the states lies in shells that aren't named, such as most elements' outer s, or in no orbital, as between the atoms. Most metals' empty p shells aren't projected on, so their neighbours' counts and shares take in part of that weight.", "The empty d shell of Ca is projected on for the shares, and not for the counts.", "The d shells of Ca and Sc are wide enough to take in part of the neighbours' states, so their weight in the filled states can be too high.", "The remaining notes are on the crystal's structure and ground state.", "r²SCAN puts Cu's and Ag's filled d levels too high, so such a compound's gap is typically 0.6 to 1.1 eV too narrow, and can close."], "values": {"filled_shells": {"Ag 4d": {"electrons_per_atom": 9.7, "centre_eV": -4.44, "lower_mark_eV": -5.5, "upper_mark_eV": -2.1}, "Sc 3d": {"electrons_per_atom": 1.6, "centre_eV": null, "lower_mark_eV": null, "upper_mark_eV": -1.6}, "S 3p": {"electrons_per_atom": 5.0, "centre_eV": -2.89, "lower_mark_eV": -4.9, "upper_mark_eV": -1.2}}, "shares_within_0.3_eV_of_the_valence_band_top_percent": {"S 3p": 72, "Ag 4d": 21, "Ca 3d": 3, "Sc 3d": 2, "the rest": 2}, "shares_within_0.3_eV_of_the_conduction_band_bottom_percent": {"Sc 3d": 63, "Ca 3d": 15, "S 3p": 8, "the rest": 13}, "shares_of_the_highest_filled_state_percent": {"S 3p": 77, "Ag 4d": 20, "Ca 3d": 2, "Sc 3d": 1, "the rest": 1}, "shares_of_the_lowest_empty_state_percent": {"Sc 3d": 62, "Ca 3d": 18, "S 3p": 7, "the rest": 13}}, "structure": {"cell": {"a": 7.275, "b": 3.821, "c": 9.247, "beta": 106.5}, "sites": [["Ag", "2e", 0.112, 0.25, 0.0909], ["Ca", "2e", 0.26, 0.25, 0.7899], ["Sc", "2e", 0.6886, 0.25, 0.6536], ["S", "2e", 0.0659, 0.25, 0.3445], ["S", "2e", 0.567, 0.25, 0.3654], ["S", "2e", 0.6905, 0.25, 0.9583]], "relaxed_in": "r²SCAN", "starting_structure": "a calculated one from the Open Quantum Materials Database"}, "ground_state": {"method": "r²SCAN", "program": "our DFT code", "energy_above_hull_meV_per_atom": 80, "magnetic_order": "none"}, "notes_on_the_results": {"notes": ["Part of Sc 3d lies far down, among the s bands, which pull its lower mark down to −9.5 eV, and can pull its centre too, which comes out at −3.28 eV, so neither is given as a value."]}, "run_times": {"this_property": ["Our DFT code, r²SCAN single point with density of states, 2 runs (12 atoms, 160 k-points, 840-point k-mesh for the density of states): 25 to 29 s each on 16 vCPUs (AMD EPYC).", "Of these, the runs added for the analysis of the shells (methods run: r²SCAN) used 7.7 vCPU-minutes.", "Of these, the runs added for the analysis of the band edges (methods run: r²SCAN) used 6.7 vCPU-minutes.", "A calculation may also rest on runs that weren't added for it."]}}